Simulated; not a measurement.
{"formula": "SrIn3", "space_group": "P6_3/mmc", "property": "shifts of the vibrations at Γ with pressure", "method": {"name": "harmonic modes at Γ, from force constants by perturbation theory in r²SCAN, in cells with 2% less and more volume, with the shape and atoms relaxed", "program": "The DFT code, with our own scripts for the modes and their slopes", "known_error": "In our only test on a metal, Sb, the slope was nearly twice the measured one, while in 14 insulators without moments, half of 62 measured slopes, all under 10 cm⁻¹ per GPa, were met within 0.4."}, "notes": ["A Grüneisen parameter is −d ln ν/d ln V, and a slope is that times the frequency over the bulk modulus, both at zero pressure and 0 K.", "Under 50 cm⁻¹ neither a Grüneisen parameter nor a slope counts as a value, since a small error in the forces can change them much.", "In our tests, two codes' Grüneisen parameters differed by up to 0.15 for lines above 170 cm⁻¹, and mostly by up to 0.4 for those from 90 to 150, and none under 90 was compared. For a line near 90 cm⁻¹ that pressure softens fast, they were −5.9 and −4.4.", "In our tests on 20 non-magnetic metals in r²SCAN, 1.5 times the k-points along each axis changed the highest line's Grüneisen parameter by 3% or less in 18, and by 10 and 14% in the other two.", "The k-points can move a metal's low modes far: in our tests a denser mesh raised one by half in one metal, and made a large imaginary one real in another.", "The remaining notes are on the crystal's structure and ground state.", "A real form can lie above another if it is made at high pressure or temperature. DFT can also misrank two forms, as r²SCAN puts rutile above anatase, and hcp Co above bcc."], "caution": "Some of these results are doubtful; see the notes after them.", "values": {"highest_mode_slope_cm-1_per_GPa": 5.9, "highest_mode_gruneisen_parameter": 1.2, "least_gruneisen_parameter_of_modes_from_50_cm-1": -0.4, "modes": [{"frequency_cm-1": 44, "symmetry": "E2g", "allowed_in": "Raman", "gruneisen_parameter": null, "slope_cm-1_per_GPa": null, "kinetic_energy_and_motion": "In 80%, Sr 20%"}, {"frequency_cm-1": 53, "symmetry": "A2g", "allowed_in": "neither Raman nor infrared", "gruneisen_parameter": 3.5, "slope_cm-1_per_GPa": 6.4, "kinetic_energy_and_motion": "In 100%"}, {"frequency_cm-1": 69, "symmetry": "E2g", "allowed_in": "Raman", "gruneisen_parameter": 3.1, "slope_cm-1_per_GPa": 7.7, "kinetic_energy_and_motion": "In 92%"}, {"frequency_cm-1": 69, "symmetry": "E1g", "allowed_in": "Raman", "gruneisen_parameter": 1.8, "slope_cm-1_per_GPa": 4.4, "kinetic_energy_and_motion": "In 100%"}, {"frequency_cm-1": 75, "symmetry": "B1u", "allowed_in": "neither Raman nor infrared", "gruneisen_parameter": -0.4, "slope_cm-1_per_GPa": -1.0, "kinetic_energy_and_motion": "In 100%"}, {"frequency_cm-1": 81, "symmetry": "B2u", "allowed_in": "neither Raman nor infrared", "gruneisen_parameter": 0.8, "slope_cm-1_per_GPa": 2.3, "kinetic_energy_and_motion": "In 100%"}, {"frequency_cm-1": 89, "symmetry": "B1g", "allowed_in": "neither Raman nor infrared", "gruneisen_parameter": 0.7, "slope_cm-1_per_GPa": 2.1, "kinetic_energy_and_motion": "Sr 66%, In 34%"}, {"frequency_cm-1": 90, "symmetry": "E1u", "allowed_in": "infrared", "gruneisen_parameter": 0.6, "slope_cm-1_per_GPa": 1.9, "kinetic_energy_and_motion": "In 100%"}, {"frequency_cm-1": 100, "symmetry": "A1g", "allowed_in": "Raman", "gruneisen_parameter": 1.3, "slope_cm-1_per_GPa": 4.7, "kinetic_energy_and_motion": "In 100%"}, {"frequency_cm-1": 107, "symmetry": "E2u", "allowed_in": "neither Raman nor infrared", "gruneisen_parameter": 0.7, "slope_cm-1_per_GPa": 2.8, "kinetic_energy_and_motion": "In 100%"}, {"frequency_cm-1": 111, "symmetry": "E1u", "allowed_in": "infrared", "gruneisen_parameter": 2.4, "slope_cm-1_per_GPa": 9.5, "kinetic_energy_and_motion": "Sr 80%, In 20%"}, {"frequency_cm-1": 115, "symmetry": "E2g", "allowed_in": "Raman", "gruneisen_parameter": 3.7, "slope_cm-1_per_GPa": 15.0, "kinetic_energy_and_motion": "Sr 72%, In 28%"}, {"frequency_cm-1": 119, "symmetry": "A2u", "allowed_in": "infrared", "gruneisen_parameter": 1.9, "slope_cm-1_per_GPa": 7.8, "kinetic_energy_and_motion": "Sr 80%, In 20%"}, {"frequency_cm-1": 142, "symmetry": "B1g", "allowed_in": "neither Raman nor infrared", "gruneisen_parameter": 1.2, "slope_cm-1_per_GPa": 5.9, "kinetic_energy_and_motion": "In 66%, Sr 34%"}], "bulk_modulus_GPa": 28, "percent_change_of_axes_for_1_percent_of_volume": {"a": 0.56, "c": -0.12}}, "structure": {"cell": {"a": 7.264, "c": 5.065}, "sites": [["Sr", "2c", "1/3", "2/3", 0.25], ["In", "6h", 0.8518, 0.7036, 0.25]], "relaxed_in": "r²SCAN", "starting_structure": "a calculated one from the Materials Project"}, "ground_state": {"method": "r²SCAN", "program": "dft", "energy_above_hull_meV_per_atom": 57, "magnetic_order": "none"}, "notes_on_the_results": {"notes": ["If it's really a metal, free electrons largely hide the infrared lines.", "A separate calculation of its harmonic spectrum, by frozen waves, found no imaginary mode at its own wavevectors.", "The remaining notes are on the crystal's structure and ground state.", "Another structure of this formula, one from Alexandria in space group Cmcm, lies 19 meV per atom below the crystal."]}, "run_times": {"this_property": ["r²SCAN relaxation in a fixed cell, 5 runs (8 atoms, 490 k-points): from 7 s (2 steps) to 12 s (3 steps) on 16 vCPUs (AMD EPYC), summing to 48 s.", "r²SCAN DFPT Γ-point phonons with their ground state, 3 runs (8 atoms, 490 k-points): 3.8 to 5.0 min each on 16 vCPUs (AMD EPYC), summing to 14 min.", "Together these used 3.9 vCPU-hours."]}}